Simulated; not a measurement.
{"formula": "LiMgIrCl6", "space_group": "P-31c", "property": "electric field gradients and quadrupole couplings", "method": {"name": "r²SCAN", "program": "dft", "known_error": "These runs use's own PAW data, which differ from the ground state's."}, "notes": ["The gradients are for atoms at rest. Vzz is the tensor's principal value of largest size. A coupling is the size of eQVzz/h, for the isotope's tabulated quadrupole moment Q (Stone, IAEA, INDC(NDS)-0833, 2021).", "Spin–orbit coupling is left out, which can move the gradients at and beside Ir. In our tests it moved some heavy elements' by next to nothing, and Bi's in Bi₂Se₃ by over half.", "The remaining notes are on the crystal's structure and ground state.", "In our tests on compounds of Rh, Ir, Pd, Pt or Au with oxygen or a halogen, the gap in r²SCAN was typically 30 to 50% narrower than HSE06's, which may itself be too wide."], "structure": {"cell": {"a": 6.175, "c": 11.522}, "sites": [["Li", "2b", 0, 0, 0], ["Mg", "2c", "1/3", "2/3", 0.25], ["Ir", "2d", "2/3", "1/3", 0.25], ["Cl", "12i", 0.016, 0.3588, 0.6321]], "relaxed_in": "r²SCAN", "starting_structure": "a calculated one from the Alexandria database"}, "values": {"sites": {"Li": {"Vzz_1e21_V_per_m2": -0.028, "asymmetry": 0.0, "isotope": "7Li", "quadrupole_coupling_size_MHz": 0.027, "highest_NQR_line_MHz": 0.013}, "Mg": {"Vzz_1e21_V_per_m2": 0.3, "asymmetry": 0.0, "isotope": "25Mg", "quadrupole_coupling_size_MHz": 1.45, "highest_NQR_line_MHz": 0.434}, "Ir": {"Vzz_1e21_V_per_m2": -0.55, "asymmetry": 0.0, "Vzz_axis": "along c", "isotope": "191Ir", "quadrupole_coupling_size_MHz": 10.9, "highest_NQR_line_MHz": 5.44}, "Cl": {"Vzz_1e21_V_per_m2": 18.3, "asymmetry": 0.63, "isotope": "35Cl", "quadrupole_coupling_size_MHz": 36.2, "highest_NQR_line_MHz": 19.3}}}, "ground_state": {"method": "r²SCAN", "program": "dft", "energy_above_hull_meV_per_atom": 31, "magnetic_order": "none"}, "notes_on_the_results": {"notes": ["By Löwdin's projections in the DFT code, Ir's d orbitals hold 7.65 electrons, and dxy + dx²−y² − (dxz + dyz)/2 − dz² is +0.01, with z along the axis of Vzz. These counts move charge from anions to cations, so they compare only between sites with like neighbours, and to about 0.03 electron. A positive imbalance makes Vzz more positive, but uneven p orbitals, which aren't counted, often outweigh it.", "The gradient at Ir is less sure than the known error says."]}, "run_times": {"this_property": ["r²SCAN single point with electric field gradients (18 atoms, 144 k-points): 38 s on 4 vCPUs (Intel Xeon).", "r²SCAN single point (18 atoms, 144 k-points): 20 s on 4 vCPUs (Intel Xeon).", "Together these used 3.9 vCPU-minutes."]}}